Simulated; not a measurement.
{"formula": "LiCa3RuO6", "space_group": "R-3c", "property": "band gap", "method": {"name": "HSE06, without phonons or spin–orbit coupling", "program": "dft", "known_error": "In our one test on a magnet of a 4d or 5d metal HSE06's gap was about 2 eV wider than the measured one, and in 44 magnetic insulators of 3d metals it missed by 0.7 eV on average."}, "notes": ["Excitations within a partly filled d shell can absorb light far below this gap.", "Coordinates of k are in the reciprocal axes of the conventional cell.", "The remaining notes are on the crystal's structure and ground state.", "r²SCAN can choose the wrong magnetic order, or give one to a crystal that really has none."], "caution": "The crystal's structure or ground state is in some doubt; see the notes after the results.", "values": {"band_gap_eV": 2.85, "gap_type": "direct", "valence_top_at": "zone-boundary point k = (0.5, 0, 0.5)", "conduction_bottom_at": "zone-boundary point k = (0.5, 0, 0.5)", "least_direct_gap_eV": 2.85}, "structure": {"cell": {"a": 9.213, "c": 10.705}, "sites": [["Li", "6a", 0, 0, 0.25], ["Ca", "18e", 0.3567, 0, 0.25], ["Ru", "6b", 0, 0, 0], ["O", "36f", 0.0281, 0.1842, 0.3939]], "relaxed_in": "r²SCAN", "starting_structure": "a calculated one from the Materials Project"}, "ground_state": {"method": "r²SCAN", "program": "dft", "energy_above_hull_meV_per_atom": 0, "band_gap_eV": 1.55, "magnetic_order": "antiferromagnetic"}, "notes_on_the_results": {"notes": ["The remaining notes are on the crystal's structure and ground state.", "The ground state leaves out spin–orbit coupling, which is strong on Ru, and can change or remove the moments, and with them the order and any gap."]}, "run_times": {"this_property": ["HSE06 single point (22 atoms, 32 k-points, spin-polarised): 33 s on 16 vCPUs (AMD EPYC)."]}}